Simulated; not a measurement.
{"formula": "CsTlTiBr6", "space_group": "P312", "property": "relaxed structure and formation energy", "method": {"name": "r²SCAN+rVV10", "program": "our DFT code"}, "notes": ["A learned potential took the relaxation's first steps, and DFT finished it. No distortion of lower symmetry was looked for, except any that an order of spins or orbitals brings, so the crystal may be unstable against one.", "The values with spin–orbit coupling rest on a further run, with no atom moved. All the others leave it out. In our tests on six compounds, our DFT code and VASP differed by 0.01 eV per atom on average in the coupling's effect on the formation energy.", "The hull is built from a list of measured and predicted phases of these elements, in the same method. Most of those were relaxed by a learned potential and then loosely by DFT, which in a few left the potential's cell as it was.", "In our tests the cohesive energies of 22 transition metals missed by 0.4 eV per atom on average, and a compound carries its elements' errors in proportion.", "Without spin–orbit coupling, which lowers free atoms of Tl, Pb, Bi and Po, the cohesive energy is too high.", "Our list of phases has no other structure of this formula, so none was compared.", "The gap of a halide in r²SCAN+rVV10 is typically 25 to 35% too narrow, by our tests.", "With spin–orbit coupling a gap in r²SCAN+rVV10 is usually too narrow, so it needn't be nearer the real one than the gap without."], "structure": {"cell": {"a": 7.806, "c": 6.743}, "sites": [["Cs", "1a", 0, 0, 0], ["Tl", "1d", "1/3", "2/3", 0.5], ["Ti", "1f", "2/3", "1/3", 0.5], ["Br", "6l", 0.4092, 0.0672, 0.7176]], "relaxed_in": "r²SCAN+rVV10", "before_relaxation": {"source": "a calculated one from the Alexandria database", "space_group": "P312", "cell": {"a": 7.855, "c": 7.372}, "sites": [["Cs", "1a", 0, 0, 0], ["Tl", "1d", "1/3", "2/3", 0.5], ["Ti", "1f", "2/3", "1/3", 0.5], ["Br", "6l", 0.4059, 0.069, 0.7003]]}}, "values": {"formation_energy_eV_per_atom": -1.376, "energy_above_hull_meV_per_atom": 114, "cohesive_energy_eV_per_atom": 3.26, "band_gap_eV": 1.66, "gap_is_direct": false, "least_direct_gap_eV": 1.71, "density_g_per_cm3": 4.03, "volume_Å3_per_atom": 39.54, "magnetic_order": "none", "formation_energy_with_spin_orbit_eV_per_atom": -1.355, "band_gap_with_spin_orbit_eV": 1.55, "least_direct_gap_with_spin_orbit_eV": 1.59, "dimensions_of_bonding": 3, "is_polar": false, "nearest_neighbours_Å": {"Ti–Br": 2.52, "Tl–Br": 3.23, "Cs–Br": 3.53}, "neighbours": {"Cs": "6 Br at 3.53 Å [CsBr₆ octahedron, angles 77 to 98°]", "Tl": "6 Br at 3.23 Å", "Ti": "6 Br at 2.52 Å [TiBr₆ octahedron]", "Br": "1 Ti at 2.52 Å, 1 Tl at 3.23 Å and 1 Cs at 3.53 Å"}, "lowest_mixture_of_other_formulas": [{"formula": "Cs2TiBr6", "space_group": "Fm-3m", "share_of_atoms": 0.5, "formation_energy_eV_per_atom": -1.765, "structure_is_by_analogy": true}, {"formula": "Tl2TiBr6", "space_group": "P2_1/c", "share_of_atoms": 0.5, "formation_energy_eV_per_atom": -1.214, "structure_is_from": "Alexandria"}], "energy_above_that_mixture_meV_per_atom": 114}, "notes_on_the_results": {"notes": ["Through its 6 Br, Tl shares edges with 3 Ti. Through its 6 Br, Ti shares edges with 3 Tl. That count leaves out Cs.", "The formation energy is relative to bcc Cs, hcp Tl, ω-Ti (lower in r²SCAN+rVV10 than its usual form) and solid Br₂.", "No moments survive from a start with parallel spins.", "The band gap is indirect, from a point near k = (0.31, 0.31, 0.28) to a point near k = (0.04, −0.02, 0.39). The least direct gap lies at a point near k = (0.33, 0.33, 0.33). Here k is in the reciprocal axes of the conventional cell."], "on_the_method": {"known_error": "On compounds with a large volume per atom in our tests, it missed measured formation enthalpies by 0.06 eV per atom and volumes by 1.7% on average. Its competing phases and elements may have used any of our builds. Put on one zero, their energies agreed within 0.13 meV per atom in nine of ten, but about one magnetic run in fifty ended in another state."}}, "run_times": {"relaxation_and_ground_state": ["The learned potential PET-MAD, first guess at the structure, which DFT may not use (9 atoms): 10 s on 4 vCPUs (AMD EPYC).", "Our DFT code, r²SCAN+rVV10 single point, 2 runs (9 atoms): 12 s (3×3×3 k-mesh) and 28 s (36 k-points, spin-polarised) on 4 vCPUs (Intel Xeon).", "Our DFT code, r²SCAN+rVV10 relaxation (9 atoms, 36 k-points, 7 steps): 35 s on 4 vCPUs (Intel Xeon).", "Our DFT code, r²SCAN+rVV10 relaxation (9 atoms, 150 k-points, 2 steps): 13 s on 16 vCPUs (Intel Xeon).", "Our DFT code, r²SCAN+rVV10 single point with band energies, 3 runs (9 atoms, 36 k-points): from 22 s (bands at 19 k-points) to 28 s (bands at 40 k-points) on 4 vCPUs (Intel Xeon), summing to 73 s.", "Our DFT code, r²SCAN+rVV10+SOC single point with band energies, 2 runs (9 atoms, 3×3×3 k-mesh): 10 s (with a search for the band edges over many further k-points) and 11 s (bands at 13 k-points) on 16 vCPUs (Intel Xeon).", "Together these used 20 vCPU-minutes."]}}